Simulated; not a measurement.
{"formula": "NaMg2RhH8", "space_group": "P-3m1", "property": "spin–orbit splittings at the band edges", "method": {"name": "r²SCAN with spin–orbit coupling", "program": "dft", "known_error": "In our tests on 11 semiconductors with no atom heavier than tellurium, r²SCAN's split-off energies were typically 5% under the measured ones (in Carrier and Wei, arXiv:cond-mat/0403409), while its gaps are usually too narrow, and its spin splittings have had only one test against measurement (Sakano et al., arXiv:1205.3005)."}, "notes": ["The bands, and so the gap, were made self-consistent with spin–orbit coupling, with no atom moved.", "The crystal has an inversion, which with time reversal keeps every level twofold, so no band's spins are split.", "The remaining notes are on the crystal's structure and ground state.", "The gap in r²SCAN is typically 20 to 30% too narrow, by our tests."], "structure": {"cell": {"a": 4.555, "c": 6.915}, "sites": [["Na", "1a", 0, 0, 0], ["Mg", "2d", "1/3", "2/3", 0.3492], ["Rh", "1b", 0, 0, 0.5], ["H", "2d", "1/3", "2/3", 0.0921], ["H", "6i", 0.1668, 0.8332, 0.6404]], "relaxed_in": "r²SCAN", "starting_structure": "a calculated one from the Alexandria database"}, "values": {"r²SCAN_gap_without_the_coupling_eV": 2.0, "r²SCAN_gap_with_the_coupling_eV": 2.01, "valence_top_at": "Γ", "conduction_bottom_at": "M", "valence_spin_splitting_meV": 0, "valence_spin_splitting_coefficient_α_eV_Å": 0, "conduction_spin_splitting_meV": 0, "conduction_spin_splitting_coefficient_α_eV_Å": 0}, "ground_state": {"method": "r²SCAN", "program": "dft", "energy_above_hull_meV_per_atom": 36, "magnetic_order": "none"}, "notes_on_the_results": {"notes": ["Without the coupling, neither edge is a threefold level that lies clear of the other bands, so no split-off energy is given."]}, "run_times": {"this_property": ["r²SCAN+SOC single point with band energies (12 atoms, 100 k-points, with a search for the band edges over many further k-points): 6 s on 16 vCPUs (Intel Xeon)."]}}